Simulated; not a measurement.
{"formula": "AgSb2F12", "space_group": "P-1", "property": "phonon spectrum", "method": {"name": "harmonic phonons by finite displacements in r²SCAN+rVV10", "program": "The DFT code for the forces and phonopy 4.13 for the dynamical matrices, with our own scripts for the force constants, their interpolation and the sums", "known_error": "In our tests of r²SCAN on magnetic insulators, mostly with a U, the highest optical frequency at Γ, without any longitudinal shift, was typically 1% from the measured one and at worst 35% (17 crystals), and the entropy, which lacks the spins' part, up to 22% too low (4). Those tests had phonopy's usual interpolation, and not this one, which hasn't been tested against measurement. It's least sure for the softest sound waves, which it can make too stiff or too soft, and so for the displacements, above all in layers, chains or molecules."}, "notes": ["The force constants are from frozen waves at 12 distinct wavevectors, on a superlattice that is at least 11 Å across.", "The LO–TO splitting is from Born charges and ε∞ found by perturbation theory with PBEsol+U, on the crystal as relaxed in PBEsol+U, with a U of 5 eV on Ag, so the longitudinal modes and the highest frequency are less sure than the rest.", "The optical frequencies at Γ are without the shift of the longitudinal modes.", "The sums over the modes are given whether or not the crystal survives to each temperature, and leave out anharmonicity, thermal expansion and the spins' part.", "An instability between the calculated wavevectors could be missed, as could a weak one to a uniform strain.", "The Debye temperature is that of a Debye spectrum with the same mean frequency, and can lie far from the usual one, which rests on the sound waves.", "Wavevectors q are in the reciprocal axes of the conventional cell.", "The values leave out spin–orbit coupling.", "The remaining notes are on the crystal's structure and ground state.", "Without a U, the gap in r²SCAN+rVV10 of a compound with moments on an open d shell can be several times too narrow.", "r²SCAN+rVV10 can choose the wrong magnetic order, or give one to a crystal that really has none."], "caution": "Some of these results are doubtful; see the notes after them.", "values": {"has_imaginary_modes": false, "highest_frequency_cm-1": 717, "optical_frequencies_at_gamma_cm-1": [61, 71, 72, 86, 90, 102, 104, 116, 120, 152, 155, 160, 178, 179, 189, 200, 204, 229, 240, 242, 248, 256, 267, 271, 273, 286, 318, 340, 347, 363, 422, 472, 524, 525, 610, 627, 668, 669, 674, 674, 690, 700], "highest_longitudinal_frequency_at_gamma_cm-1": 717, "frequencies_at_zone_boundary_cm-1": {"q = (0, 0, 1/2)": [27, 29, 41, 47, 57, 68, 93, 98, 100, 102, 114, 131, 137, 148, 171, 174, 188, 192, 205, 207, 227, 238, 250, 252, 267, 270, 273, 277, 294, 318, 340, 354, 364, 422, 472, 525, 541, 624, 627, 669, 669, 674, 676, 701, 708], "q = (1/2, 0, 1/2)": [36, 47, 58, 62, 63, 72, 78, 81, 95, 102, 103, 115, 139, 163, 170, 174, 185, 190, 203, 207, 228, 240, 252, 253, 260, 266, 271, 284, 287, 314, 331, 346, 379, 423, 473, 509, 555, 612, 620, 672, 674, 679, 686, 690, 706], "q = (0, 1/2, 0)": [36, 48, 52, 61, 74, 75, 87, 97, 98, 108, 111, 121, 125, 140, 173, 179, 182, 190, 210, 217, 218, 233, 245, 259, 264, 268, 276, 286, 289, 309, 333, 358, 372, 473, 480, 513, 529, 606, 614, 670, 673, 680, 682, 692, 715], "q = (0, 1/2, 1/2)": [38, 52, 54, 64, 65, 78, 82, 92, 104, 108, 116, 119, 134, 148, 157, 183, 185, 188, 205, 209, 227, 240, 250, 256, 261, 271, 279, 281, 285, 310, 335, 356, 372, 474, 485, 510, 530, 608, 611, 671, 673, 681, 689, 692, 706], "q = (1/2, 0, 0)": [41, 50, 65, 65, 67, 69, 75, 81, 86, 95, 108, 117, 131, 159, 173, 180, 180, 190, 206, 207, 227, 244, 250, 256, 261, 262, 271, 281, 290, 312, 331, 345, 379, 423, 473, 509, 555, 615, 617, 672, 675, 681, 686, 692, 700], "q = (1/2, 1/2, 0)": [50, 58, 63, 66, 69, 71, 81, 90, 92, 108, 114, 124, 129, 147, 160, 188, 190, 194, 197, 206, 217, 239, 252, 254, 266, 270, 275, 284, 289, 319, 331, 353, 370, 473, 477, 516, 526, 616, 616, 673, 675, 677, 678, 699, 701], "q = (1/2, 1/2, 1/2)": [51, 59, 61, 70, 71, 78, 80, 83, 91, 104, 120, 124, 128, 145, 164, 183, 192, 194, 197, 207, 219, 241, 245, 251, 270, 270, 274, 282, 292, 319, 331, 352, 370, 473, 474, 517, 527, 613, 618, 672, 673, 677, 680, 699, 700]}, "dispersion_cm-1": {"(ζ, 0, 0)": {"ζ = 0": [0, 0, 0, 61, 71, 73, 86, 90, 102, 105, 116, 128, 152, 155, 160, 178, 179, 189, 204, 204, 230, 240, 242, 249, 264, 267, 273, 273, 286, 318, 340, 350, 372, 422, 473, 524, 534, 615, 627, 669, 672, 674, 688, 700, 706], "ζ = 1/4*": [27, 32, 43, 60, 68, 78, 83, 87, 90, 99, 110, 127, 140, 159, 167, 175, 182, 190, 205, 209, 228, 242, 244, 251, 263, 268, 272, 277, 288, 316, 332, 350, 376, 422, 472, 514, 546, 615, 622, 672, 674, 677, 687, 695, 704], "ζ = 1/2": [41, 50, 65, 65, 67, 69, 75, 81, 86, 95, 108, 117, 131, 159, 173, 180, 180, 190, 206, 207, 227, 244, 250, 256, 261, 262, 271, 281, 290, 312, 331, 345, 379, 423, 473, 509, 555, 615, 617, 672, 675, 681, 686, 692, 700]}, "(0, ζ, 0)": {"ζ = 0": [0, 0, 0, 61, 71, 72, 86, 91, 102, 104, 116, 120, 155, 156, 160, 178, 181, 189, 200, 204, 232, 241, 242, 254, 267, 268, 273, 284, 286, 318, 340, 348, 364, 422, 509, 524, 525, 612, 627, 668, 669, 674, 682, 700, 714], "ζ = 1/4*": [21, 28, 51, 59, 69, 77, 84, 94, 99, 103, 112, 125, 138, 148, 169, 179, 184, 188, 204, 213, 225, 235, 248, 256, 265, 269, 274, 285, 288, 314, 335, 354, 368, 439, 508, 512, 528, 609, 621, 669, 672, 678, 682, 695, 715], "ζ = 1/2": [36, 48, 52, 61, 74, 75, 87, 97, 98, 108, 111, 121, 125, 140, 173, 179, 182, 190, 210, 217, 218, 233, 245, 259, 264, 268, 276, 286, 289, 309, 333, 358, 372, 473, 480, 513, 529, 606, 614, 670, 673, 680, 682, 692, 715]}, "(0, 0, ζ)": {"ζ = 0": [0, 0, 0, 61, 71, 73, 86, 90, 102, 104, 116, 121, 152, 155, 165, 178, 180, 189, 203, 204, 230, 242, 247, 254, 267, 270, 273, 282, 286, 318, 340, 352, 363, 422, 472, 524, 541, 625, 627, 669, 669, 674, 676, 700, 707], "ζ = 1/4*": [15, 19, 30, 52, 64, 76, 90, 93, 99, 105, 113, 127, 145, 150, 170, 175, 183, 194, 200, 207, 228, 241, 248, 254, 267, 269, 275, 277, 291, 318, 340, 353, 364, 422, 472, 525, 541, 624, 627, 669, 669, 674, 676, 700, 708], "ζ = 1/2": [27, 29, 41, 47, 57, 68, 93, 98, 100, 102, 114, 131, 137, 148, 171, 174, 188, 192, 205, 207, 227, 238, 250, 252, 267, 270, 273, 277, 294, 318, 340, 354, 364, 422, 472, 525, 541, 624, 627, 669, 669, 674, 676, 701, 708]}}, "density_of_states": {"bin_width_cm-1": 40, "percent_of_modes": [2, 12, 11, 6, 9, 7, 13, 6, 5, 2, 1, 2, 4, 2, 0, 4, 7, 7]}, "mean_frequency_cm-1": 298, "mean_frequency_by_element_cm-1": {"Ag": 145, "Sb": 238, "F": 320}, "debye_temperature_of_the_mean_frequency_K": 571, "widest_gap_cm-1": 51, "branch_groups": [{"branches": 29, "range_cm-1": [0, 295], "kinetic_energy_percent": {"F": 75, "Sb": 16}}, {"branches": 4, "range_cm-1": [309, 379], "kinetic_energy_percent": {"F": 86}}, {"branches": 4, "range_cm-1": [422, 555], "kinetic_energy_percent": {"F": 96}}, {"branches": 2, "range_cm-1": [606, 628], "kinetic_energy_percent": {"F": 95}}, {"branches": 6, "range_cm-1": [668, 717], "kinetic_energy_percent": {"F": 84, "Sb": 16}}], "zero_point_energy_meV_per_atom": 55.4, "vibrational_free_energy_meV_per_atom": {"50 K": 55, "100 K": 52, "200 K": 37, "298 K": 15, "600 K": -93, "1000 K": -293}, "vibrational_entropy_J_per_K_mol_atoms": {"50 K": 3.3, "100 K": 8.8, "200 K": 18.5, "298 K": 26.0, "600 K": 41.5, "1000 K": 53.7}, "isochoric_heat_capacity_J_per_K_mol_atoms": {"50 K": 5.3, "100 K": 10.9, "200 K": 17.2, "298 K": 20.3, "600 K": 23.5, "1000 K": 24.4}, "isochoric_specific_heat_at_298_K_J_per_g_K": 0.525, "mean_on_site_force_constant_N_per_m": {"Ag": 199, "Sb": 779, "F": 163}, "rms_displacement_along_one_axis_at_298_K_Å": {"Ag": 0.122, "Sb": 0.116, "F": 0.154}, "rms_displacement_along_one_axis_at_0_K_Å": {"Ag": 0.042, "Sb": 0.038, "F": 0.07}, "rms_displacement_by_axis_at_298_K_Å": {"Ag": {"a": 0.124, "b": 0.114, "c": 0.129}, "Sb": {"a": 0.124, "b": 0.114, "c": 0.111}, "F": {"a": 0.16, "b": 0.153, "c": 0.149}}}, "measured": ["Measured: highest zone-centre phonon 718 cm⁻¹ (Raman spectroscopy)."], "structure": {"cell": {"a": 5.01, "b": 5.343, "c": 8.515, "alpha": 76.81, "beta": 89.74, "gamma": 68.05}, "sites": [["Ag", "1a", 0, 0, 0], ["Sb", "2i", 0.2392, 0.5262, 0.7273], ["F", "2i", 0.1507, 0.2515, 0.2742], ["F", "2i", 0.1736, 0.2762, 0.6274], ["F", "2i", 0.1991, 0.2896, 0.9352], ["F", "2i", 0.3068, 0.7428, 0.8704], ["F", "2i", 0.3091, 0.7527, 0.546], ["F", "2i", 0.3623, 0.6954, 0.2214]], "relaxed_in": "r²SCAN+rVV10", "starting_structure": "a measured one from the Crystallography Open Database"}, "ground_state": {"method": "r²SCAN+rVV10", "program": "dft", "energy_above_hull_meV_per_atom": 0, "magnetic_order": "antiferromagnetic", "kind_of_order_is_decided_in_this_method": false}, "notes_on_the_results": {"notes": ["For the interpolation, each force constant, apart from the dipoles' part, which is summed by Ewald's method, is shared among its pair's periodic images, with weights that fall as the seventh power of their distance, and the shares are then adjusted to meet Born and Huang's conditions of rotational invariance and zero stress. That leaves the modes at the superlattice's own wavevectors as they were calculated.", "The zone's boundary is listed only where a wave doubles the cell. The softest mode there has 39% of its kinetic energy on Sb, 38% on F and 24% on Ag, and moves the atoms mostly along b.", "The displacements are rough, since they rest on long waves that slide layers, chains or molecules past one another.", "The forces are those of its calculated antiferromagnetic order at 0 K.", "The dispersion's lines are in the reciprocal axes of the conventional cell, and run from Γ up to the wave that doubles the primitive cell. A point with * is interpolated, which is least sure for the lowest branches, and can make a real mode imaginary, or an imaginary one real. At ζ = 0 the longitudinal modes have their shift for that direction.", "The remaining notes are on the crystal's structure and ground state.", "Its volume ends 7% smaller than in the measured structure from which it began. The calculation leaves out thermal and zero-point expansion.", "The magnetic order is undecided, since the lowest states are too close to rank with confidence.", "The gap depends on the order: in r²SCAN+rVV10 and on the same k-points, another state, with a net moment of 1.0 μB per formula unit, has a gap that is 0.10 eV narrower."]}, "run_times": {"this_property": ["r²SCAN+rVV10 single point, 309 runs (spin-polarised): from 14 s (30 atoms, 64 k-points) to 4.5 min (60 atoms, 32 k-points) on 16 vCPUs, summing to 7.4 h.", "PBEsol+U single point, 2 runs (30 atoms, 24 k-points, spin-polarised): 7 to 10 s each on 16 vCPUs (AMD EPYC).", "PBEsol+U search for the lowest filling of the orbitals (30 atoms, 8 k-points, spin-polarised, light settings): 13 s on 4 vCPUs (AMD EPYC).", "PBEsol+U relaxation, 3 runs (30 atoms, spin-polarised): from 14 s (24 k-points, 2 steps) to 26 s (84 k-points, 2 steps) on 16 vCPUs (AMD EPYC), summing to 61 s.", "PBEsol+U single point with band energies, 2 runs (30 atoms, 84 k-points, spin-polarised): 35 s (bands at 30 k-points) and 37 s (bands at 85 k-points) on 16 vCPUs (AMD EPYC).", "PBEsol+U DFPT permittivity and Born charges with their ground state (30 atoms, 36 k-points, 96-point k-mesh for the field's response in a reduced basis, spin-polarised): 9.1 min on 16 vCPUs (AMD EPYC).", "phonopy, phonon spectrum and thermal properties from given force constants (15 atoms): 8 s on 4 vCPUs (AMD EPYC).", "phonopy, phonon spectrum and thermal properties from given force constants (15 atoms): 63 s on 1 vCPU (Intel Xeon).", "phonopy, phonon density of states from given force constants (15 atoms): 24 s on 1 vCPU (Intel Xeon).", "phonopy, phonon dispersion from given force constants (15 atoms): 1 s on 1 vCPU (Intel Xeon).", "Together these used 121 vCPU-hours."]}}